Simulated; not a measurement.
{"formula": "TlIn2F4", "space_group": "P1", "property": "orbital make-up of the electronic states", "method": {"name": "r²SCAN, with Löwdin's projections of the states", "program": "our DFT code", "known_error": "In our tests on 61 crystals, our DFT code and VASP agreed within 0.05 eV on a centre and 1 point on a share nine times in ten, but another choice of orbitals often changes a share by 10 to 60% of itself, and typically moves a centre by 0.1 eV, or by 0.3 for an early metal's d and 0.7 for a metal's p."}, "notes": ["Our DFT code projects the states on free atoms' orbitals, made orthogonal by Löwdin's method, and our own script averages over energy, so counts and shares are approximate.", "A shell's centre is the mean energy of the middle 80% of its filled states, over all its element's atoms, and its marks are the means around their 10% and 90% points. Its count includes its share of the bonds, so a formally empty shell has one too.", "What a shell has below the lowest energy that is counted, as in the 2s bands of N, O and F, is left out, so its count can be short.", "Energies are from the valence-band top, and states are counted down to −12 eV, or −17 for Tl 6s and In 5s. A shell may have gaps between its marks, so its centre is a mean and needn't be a level. Weight in a distant band can pull a mark far out, and the centre too.", "The shares of the highest filled and the lowest empty state are means over any states that are degenerate with them. Those within 0.3 eV can differ, since a flatter band nearby can outweigh that state.", "The rest of the states lies in shells that aren't named, such as most elements' outer s, or in no orbital, as between the atoms.", "These states are calculated without spin–orbit coupling, which would split In 5p and Tl 6p.", "The remaining notes are on the crystal's structure and ground state.", "Without spin–orbit coupling, the gap in r²SCAN of a halide of Tl or Pb is typically about 10% too narrow."], "structure": {"cell": {"a": 6.087, "b": 6.948, "c": 7.639, "alpha": 113.58, "beta": 103.18, "gamma": 105.21}, "sites": [["Tl", "1a", 0, 0, 0], ["Tl", "1a", 0.3163, 0.6673, 0.8054], ["In", "1a", 0.2574, 0.6341, 0.2907], ["In", "1a", 0.6333, 0.3313, 0.4378], ["In", "1a", 0.7595, 0.4545, 0.058], ["In", "1a", 0.9595, 0.0491, 0.5491], ["F", "1a", 0.1572, 0.8116, 0.5461], ["F", "1a", 0.2547, 0.3656, 0.3803], ["F", "1a", 0.3668, 0.9464, 0.2782], ["F", "1a", 0.4161, 0.4437, 0.0799], ["F", "1a", 0.6141, 0.7694, 0.5073], ["F", "1a", 0.6104, 0.0967, 0.9508], ["F", "1a", 0.6315, 0.4488, 0.7736], ["F", "1a", 0.8091, 0.8324, 0.2014]], "relaxed_in": "r²SCAN", "starting_structure": "a calculated one from the Alexandria database"}, "values": {"filled_shells": {"Tl 6s": {"electrons_per_atom": 1.8, "centre_eV": -4.23, "lower_mark_eV": -6.5, "upper_mark_eV": -2.0}, "Tl 6p": {"electrons_per_atom": 0.6, "centre_eV": -4.09, "lower_mark_eV": -6.2, "upper_mark_eV": -1.0}, "In 5s": {"electrons_per_atom": 1.1, "centre_eV": -3.11, "lower_mark_eV": -7.3, "upper_mark_eV": -0.2}, "In 5p": {"electrons_per_atom": 0.8, "centre_eV": -3.96, "lower_mark_eV": -6.4, "upper_mark_eV": -0.7}, "F 2p": {"electrons_per_atom": 5.6, "centre_eV": -4.74, "lower_mark_eV": -6.4, "upper_mark_eV": -3.5}}, "shares_within_0.3_eV_of_the_valence_band_top_percent": {"In 5s": 58, "F 2p": 17, "In 5p": 15, "Tl 6p": 4, "Tl 6s": 3, "the rest": 2}, "shares_within_0.3_eV_of_the_conduction_band_bottom_percent": {"In 5s": 27, "In 5p": 27, "Tl 6p": 26, "F 2p": 11, "Tl 6s": 1, "the rest": 9}, "shares_of_the_highest_filled_state_percent": {"In 5s": 61, "F 2p": 18, "In 5p": 15, "Tl 6p": 3, "Tl 6s": 1, "the rest": 1}, "shares_of_the_lowest_empty_state_percent": {"Tl 6p": 33, "In 5s": 24, "In 5p": 23, "F 2p": 10, "the rest": 10}}, "ground_state": {"method": "r²SCAN", "program": "our DFT code", "energy_above_hull_meV_per_atom": 63, "magnetic_order": "none"}, "run_times": {"this_property": ["Our DFT code, r²SCAN single point with density of states (14 atoms, 80 k-points, 891-point k-mesh for the density of states): 2.9 min on 16 vCPUs (Intel Xeon)."]}}